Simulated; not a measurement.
{"formula": "Sr2AcNpN4", "space_group": "P2/m", "property": "Mössbauer parameters", "of": {"nucleus": "237Np"}, "method": {"name": "r²SCAN", "program": "dft", "known_error": "In our tests its isomer shifts missed 6 measured ones by 6 mm/s on average, of a range of 92."}, "notes": ["The parameters are for atoms at rest. They are calculated with harder PAW data than usual. Velocities are for the γ ray of 59.54 keV. The coupling is eQVzz, for the ground level's tabulated quadrupole moment Q of +3886 mb (Stone, IAEA, INDC(NDS)-0833, 2021).", "The isomer shift is against NpAl₂, from the density at the nucleus by a straight line that is fitted to the measured shifts of 6 sites. So few sites, of which only one is in a metal, make the known error itself unsure. The one of Np(VI) was missed by 16 mm/s when it was left out of the fit. We haven't compared this nucleus's calculated couplings with measured ones.", "Spin–orbit coupling is left out, which can move the gradients at and beside Np. In our tests it moved some heavy elements' by next to nothing, and Bi's in Bi₂Se₃ by over half.", "The gradients are those of the magnetic state, whose order, uneven filling of the orbitals or slight distortion can give a site a gradient or an asymmetry that the structure's symmetry forbids.", "The remaining notes are on the crystal's structure and ground state.", "A partly filled 5f shell has several states in r²SCAN, and a calculation can end in one that is up to 0.1 eV per atom above the lowest, with another gap and another ranking of the magnetic orders.", "The ground state's moments on neptunium are the spins alone, without the orbital moments that spin–orbit coupling brings. The real moments on neptunium, and their order, may be quite different, or they may vanish.", "r²SCAN puts the filled 5f levels of neptunium too high and the empty ones too low, so the real gap may be much wider than r²SCAN's.", "The ground state's two gaps alone don't show whether spin–orbit coupling has inverted the bands.", "With spin–orbit coupling a gap in r²SCAN is usually too narrow, unless the bands are inverted, so it needn't be nearer the real one than the gap without.", "r²SCAN can choose the wrong magnetic order, or give one to a crystal that really has none."], "values": {"sites": {"Np": {"isomer_shift_mm_per_s": -25, "quadrupole_coupling_mm_per_s": null}}}, "structure": {"cell": {"a": 6.384, "b": 3.733, "c": 6.463, "beta": 109.69}, "sites": [["Sr", "1a", 0, 0, 0], ["Sr", "1f", 0, 0.5, 0.5], ["Ac", "1e", 0.5, 0.5, 0], ["Np", "1g", 0.5, 0, 0.5], ["N", "2m", 0.3036, 0, 0.7059], ["N", "2n", 0.2761, 0.5, 0.2693]], "relaxed_in": "r²SCAN", "starting_structure": "a calculated one from the Alexandria database"}, "ground_state": {"method": "r²SCAN", "program": "dft", "energy_above_hull_meV_per_atom": 55, "magnetic_order": "antiferromagnetic"}, "notes_on_the_results": {"notes": ["At Np the calculation gives a quadrupole coupling eQVzz of +27.64 mm/s, from Vzz = +14.1 at 80° to its shortest bond (to N) and η = 0.92, with Vzz in 10²¹ V/m².", "No quadrupole coupling is given as a value, since the f shell may be partly filled, and this calculation can't be relied on for which of its orbitals are filled.", "No hyperfine field is given, since at Np it usually comes mostly from the 5f electrons' orbital moment, which needs spin–orbit coupling."]}, "run_times": {"this_property": ["r²SCAN single point with electric field gradients (16 atoms, 144 k-points, spin-polarised, 800 eV cutoff): 75 s on 16 vCPUs (Intel Xeon)."]}}